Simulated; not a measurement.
{"material": "amorphous B₆₀N₄₀ at 2.518 g/cm³", "nominal_atomic_percent": {"B": 60.0, "N": 40.0}, "how_its_cells_were_made": "Learned potentials (NEPs) cooled 6 melts of about 100 atoms (starting temperature 3900 to 4500 K) at 8.6 to 35 K/ps, at the stated density. Of several coolings of each, the amorphous one of lowest energy was annealed by the learned potential PET-MAD. The amorphous ones were 5 from NEP89. VASP, in r²SCAN+rVV10 without spin, then relaxed each glass's atoms at 0 K. Springs hindered gas molecules from forming while it was hot. The density is an input. So fast a quench leaves far more dangling bonds than a real film has, and the composition may really crystallise or unmix.", "remarks": ["Some of these results are doubtful; see the notes after them."], "cell": "Number 5 of 5. One cell's values scatter about the glass's.", "atoms_in_the_cell": {"B": 60, "N": 40}, "structure": {"method": "A learned potential's quench, last relaxed in r²SCAN+rVV10 by our DFT code.", "cubic_cell_side_angstrom": 9.272, "positions_angstrom": {"B": [[4.55, 5.26, 4.21], [0.11, 2.49, 2.84], [1.94, 0.11, 8.15], [8.08, 1.32, 8.07], [0.64, 3.18, 6.55], [0.92, 4.01, 1.44], [7.98, 4.53, 2.38], [3.19, 4.0, 0.5], [0.14, 0.17, 2.03], [2.86, 4.68, 4.3], [1.81, 6.48, 5.62], [4.11, 7.83, 4.76], [0.49, 5.57, 3.77], [5.99, 3.19, 4.82], [2.62, 2.54, 5.15], [1.53, 7.88, 3.91], [7.36, 2.28, 5.17], [7.18, 7.42, 5.86], [7.08, 5.3, 4.5], [8.04, 0.13, 0.94], [6.38, 6.97, 4.27], [7.33, 0.63, 4.37], [7.65, 2.73, 0.88], [8.57, 7.79, 3.0], [5.04, 1.88, 1.45], [8.19, 1.16, 6.45], [5.77, 3.71, 0.55], [2.09, 8.81, 5.76], [3.0, 2.81, 2.69], [6.36, 4.15, 2.43], [4.69, 2.75, 5.73], [7.89, 8.93, 5.76], [6.84, 7.54, 8.82], [4.06, 1.01, 3.78], [2.32, 6.06, 2.06], [1.01, 4.56, 8.67], [8.92, 7.3, 5.55], [4.55, 2.51, 8.11], [4.64, 6.05, 1.31], [1.78, 1.74, 1.2], [4.06, 0.58, 6.53], [8.07, 0.13, 2.96], [8.12, 7.08, 1.61], [9.18, 0.52, 5.0], [5.82, 8.05, 6.82], [2.92, 3.62, 7.31], [8.83, 3.26, 4.23], [7.14, 3.62, 6.35], [0.87, 9.06, 0.47], [6.34, 8.6, 4.98], [7.1, 5.28, 0.26], [6.97, 6.08, 6.94], [5.25, 0.24, 8.78], [5.64, 8.6, 1.81], [0.35, 5.57, 0.86], [6.73, 8.45, 3.18], [7.91, 3.63, 7.83], [8.99, 2.24, 5.5], [0.71, 7.1, 7.95], [3.64, 7.99, 2.49]], "N": [[1.7, 5.36, 4.75], [5.31, 0.49, 0.92], [5.79, 5.13, 1.11], [6.99, 4.98, 6.01], [4.95, 8.66, 5.84], [2.69, 7.56, 5.25], [7.19, 3.79, 9.09], [8.16, 5.66, 1.28], [4.92, 6.61, 4.39], [8.44, 4.72, 3.88], [4.48, 3.02, 0.24], [1.95, 0.76, 0.21], [1.25, 9.22, 4.69], [8.79, 3.32, 1.78], [2.49, 3.27, 3.94], [0.67, 6.9, 6.47], [0.8, 8.46, 8.44], [2.35, 7.4, 2.66], [4.02, 8.9, 3.59], [7.6, 8.03, 0.64], [0.06, 3.78, 7.75], [6.31, 2.76, 1.71], [4.35, 3.41, 6.99], [2.24, 3.16, 1.42], [0.14, 7.1, 4.07], [2.66, 0.12, 6.94], [0.8, 6.04, 8.85], [7.01, 6.19, 8.34], [4.75, 1.16, 7.77], [3.38, 5.37, 1.35], [4.11, 1.95, 2.65], [4.68, 7.46, 1.62], [5.85, 8.33, 8.19], [5.85, 4.4, 3.9], [2.02, 3.04, 6.35], [3.84, 1.6, 5.23], [2.46, 4.19, 8.49], [1.07, 5.33, 2.27], [0.92, 1.4, 2.31], [7.89, 1.36, 0.13]]}}, "density": {"method": "It's an input.", "g_per_cm3": 2.52}, "pressure": {"method": "The static pressure at that density, in r²SCAN+rVV10 by our DFT code.", "known_error": "It was within 1.5 GPa of VASP's in 19 films. It depends on the quench, and isn't a prediction of a deposited film's stress.", "gpa": 2.1}, "thermal_conductivity": {"method": "Calculated by the harmonic theory of Allen and Feldman, in r²SCAN+rVV10 without spin, by our plane-wave PAW DFT code. That relaxed the cell's atoms again at its volume, to 0.003 eV/Å, and found its force constants by perturbation theory, at 500 eV and the k-point (¼, ¼, ¼). They were interpolated to 4×4×4 wavevectors, with the long-ranged forces of the Born charges. A mode's diffusivity sums its couplings to the others by the heat flux, and we gave that sum's delta function a Gaussian's standard deviation of 2.4 meV, which is four spacings of the lower half of the modes. The modes have Bose–Einstein statistics, and the structure is frozen at every temperature. Anharmonicity, the long free paths of sound waves, any electrons' heat and a film's interfaces are left out.", "known_error": "It failed its check, and can read far too low. For 17 films of silicon nitride, silicon and carbon at room temperature, it gave a median 0.7 of the measured value, and 0.4 to 1.0 for eight in ten. It told them apart no better than one constant does. Hydrogenated silicon came out at a third of the measured value, and a bulk diamond-like carbon at under a tenth. Three carbon films read 0.8 to 1.5 at room temperature, and 0.4 to 0.9 at 100 K.", "cautions": ["Some of these results are doubtful; see the notes after them."], "at_300_k_w_per_m_k": 1.69, "along_x_y_and_z_at_300_k_w_per_m_k": [1.53, 1.72, 1.83], "by_temperature_w_per_m_k": {"100 K": 0.448, "150 K": 0.804, "200 K": 1.15, "250 K": 1.44, "300 K": 1.69, "400 K": 2.05, "500 K": 2.29, "600 K": 2.44}, "notes_on_the_results": {"cautions": ["In this cell, halving or doubling the Gaussian changes the value at 100 K by 24%."]}}, "dielectric_response": {"method": "Perturbation theory in r²SCAN+rVV10 by our DFT code, on a shifted 2×2×2 mesh, with the ions' part from the harmonic modes at Γ. One soft mode can dominate that part in a cell.", "known_error": "These weren't checked against measurements, and defect levels in a quenched cell's gap can inflate them. In 16 cells the electronic constant was a median 7% above that of a method in VASP, and the static one 11%.", "electronic_dielectric_constant": 6.54, "static_dielectric_constant": 10.3, "mean_born_charges_e": {"B": 1.52, "N": -2.28}}, "notes_on_the_results": {"remarks": ["1 of the 6 melts ended with crystallites or stacked layers, and is left out."]}, "run_times": ["r²SCAN+rVV10 relaxation, perturbation theory with a field and Allen–Feldman sums in our DFT code (100 atoms): 437 s on 16 vCPUs (AMD EPYC)."]}